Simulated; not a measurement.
{"step": "cyclo[CH2CH2CH2CHCH]* → cyclo[CH2CH2CHCHCH]* + H*", "face": "Rh(211)", "about": "Part of a network of reactions for the thermal atomic layer deposition of Rh on itself. The slab was cut from the crystal at rev-vdW-DF2's lattice (a = 3.811 Å), and is 8.4 Å thick, with its lowest 50% of atoms held. It has (111) terraces three atoms wide, between (100) steps. In rev-vdW-DF2's tests of this slab with Cl, CO and an adatom, a finer k-mesh than the energies' moved an energy of adsorption by up to 0.02 eV (1.3%), a wider cell (where the site was the same) by 0.006 eV (0.4%), and more held layers by 0.03 eV (1.7%), where the percentages are of those energies' mean size. The clean slab has no moment in rev-vdW-DF2, but r²SCAN+rVV10 has a magnetic state that is 2 meV an atom lower, which isn't used.", "method": "Plane-wave PAW DFT in our DFT code. rev-vdW-DF2 made the structures and vibrations, from starts that learned potentials proposed, and r²SCAN+rVV10, optB88-vdW and RPBE are single points on those structures. optB88-vdW is close kin to rev-vdW-DF2, so their agreement shows little, and RPBE has no dispersion, so it binds large fragments too weakly. A star marks what is adsorbed. Each fragment is alone in its cell on a clean face, where a film that grows is crowded and rough. Energies are electronic, with no zero-point energy unless they say so. The slab is Rh72, with its lowest 36 atoms held, in a cell of 1.07 nm² by 25 Å, with a dipole correction. Its k-mesh is 2×2 shifted for structures and 3×3 for energies, which are extrapolated from a Gaussian smearing of 0.2 eV. Each energy had a search for lower electronic states. rev-vdW-DF2's also tested for a magnet, and the other methods have spin only where it found one. Wavenumbers are with the slab held still, so by the reduced mass the stretch of a bond to one of its atoms is too low, by up to about half where that atom is much the lighter. Reactants and products are each at their lowest found, and apart, from runs that aren't among those timed here. Free molecules and solids were relaxed in rev-vdW-DF2 too, in cells and meshes of their own, and each method has one cutoff for them and the slab. Atoms count as bonded within 1.22 times the sum of their covalent radii plus 0.1 Å, and hollows of different stacking aren't told apart.", "search": "The learned potential PET-MAD began 18 scans and 40 guesses with the bonds half made, and refined the lowest, which it also tried at 24 other places. Another learned potential climbed from 32 copies of the lowest tops. DFT tried 4 of the lowest paths, and a lower one may exist. Moves between sites and conformers are taken to be faster than the step. One calculator jumped between all these structures, which is the likely cause of any warning on its trajectory's energy.", "known_errors": ["Against 15 barriers of small molecules on Ru, Rh, Ir and NiAl, derived from measurements (three are those of functionals that match molecular beams, one of them RPBE), the mean absolute error was 0.41 eV (46% of the mean size) in rev-vdW-DF2, 0.50 (55%) in r²SCAN+rVV10, 0.35 (39%) in optB88-vdW and 0.16 (18%) in RPBE. On average rev-vdW-DF2 put the 7 from the gas 0.56 eV (77%) too low, the 5 splittings on the surface 0.29 eV (31%) too low and the 3 recombinations 0.28 eV (22%) too high. In rev-vdW-DF2, 29 differences between them of over 0.2 eV (0.87 on average) were 58% off, and 86% had the right sign. So rev-vdW-DF2 missed our pass mark (0.2 eV and 25%, with differences under 50% off and 85% right in sign). RPBE met it. Trends between faces are barely tested. No measured case had a halogen, a precursor or a large ligand, or was on Mo or a silicide.", "A random 162 steps were searched again on PET-MAD alone, about three times as hard and from another seed. In rev-vdW-DF2 its top was over 0.1 eV lower (about 14% of a typical barrier) in 24, and that much higher in 11. Only 10 of the lower ones were converged saddles that lead to the products, and those were at most 0.5 eV lower.", "As a test of the program alone, VASP made r²SCAN+rVV10 single points on the same structures for 1099 steps of smaller fragments without spin. Its barriers differed from our DFT code's by a mean 0.004 eV (0.6% of their mean size), and by at most 0.03."], "outcome": "The top is a saddle that was converged on DFT's forces, with a negative curvature along its mode. DFT relaxations from its two sides gave the structures before and after it. Those could stop at 0.05 eV/Å, so either may be a shelf and no true minimum.", "top_above_the_reactants_eV": {"rev-vdW-DF2": 0.23, "r²SCAN+rVV10": 0.22, "optB88-vdW": 0.29, "RPBE": 0.34, "range": "0.12 eV, 44% of their mean size (0.07 eV without RPBE)"}, "top_above_the_free_molecule_eV": {"rev-vdW-DF2": -1.65, "r²SCAN+rVV10": -1.96, "optB88-vdW": -1.57, "RPBE": -0.37, "range": "1.59 eV, 115% of their mean size (0.39 eV without RPBE)", "signs": "agree"}, "reaction_energy_eV": {"rev-vdW-DF2": -0.38, "r²SCAN+rVV10": -0.44, "optB88-vdW": -0.34, "RPBE": -0.24, "range": "0.20 eV, 57% of their mean size (0.10 eV without RPBE)", "signs": "agree"}, "rates": {"about": "By transition-state theory, at kT/h over the highest in free energy of the top and the two sides, with no tunnelling, diffusion or count of equivalent paths. Where two fragments meet, a constant is per site, and is to be multiplied by both coverages. The adsorbate's atoms vibrate harmonically on a rigid slab, with imaginary modes and those under 50 cm⁻¹ raised to that, which understates the entropy of what is loosely bound.", "°C": [200, 300, 400], "forward": {"rev-vdW-DF2_zero_point_change_to_the_top_eV": -0.13, "rev-vdW-DF2_prefactor_over_the_top_at_300_°C_per_s": "9.6e+12", "log10_rate_constant_per_s": {"rev-vdW-DF2": [11.8, 12.1, 12.3], "r²SCAN+rVV10": [11.9, 12.1, 12.3], "optB88-vdW": [11.2, 11.5, 11.8], "RPBE": [10.7, 11.1, 11.5], "range": [1.2, 1.0, 0.8], "range_without_RPBE": [0.7, 0.6, 0.5]}}, "backward": {"rev-vdW-DF2_zero_point_change_to_the_top_eV": 0.0, "rev-vdW-DF2_prefactor_over_the_top_at_300_°C_per_s": "4.5e+12", "log10_rate_constant_per_s": {"rev-vdW-DF2": [6.1, 7.3, 8.1], "r²SCAN+rVV10": [5.5, 6.8, 7.7], "optB88-vdW": [5.8, 7.0, 7.9], "RPBE": [6.4, 7.5, 8.3], "range": [0.9, 0.7, 0.6], "range_without_RPBE": [0.6, 0.5, 0.4]}}, "from_the_gas": {"about": "Of an ideal gas that is trapped at every collision, and then either leaves or takes this step, on 15 sites a nm².", "collisions_per_site_and_s_at_10_Pa": [9800.0, 8900.0, 8200.0], "log10_chance_per_collision": {"rev-vdW-DF2": [0.0, 0.0, 0.0], "r²SCAN+rVV10": [0.0, 0.0, 0.0], "optB88-vdW": [0.0, 0.0, 0.0], "RPBE": [-0.1, -0.4, -0.8], "range": [0.1, 0.4, 0.8], "range_without_RPBE": [0.0, 0.0, 0.0]}}}, "in_rev-vdW-DF2": {"apart": {"cyclo[CH2CH2CH2CHCH]*": "C to 2 Rh; C to 1 Rh", "cyclo[CH2CH2CHCHCH]*": "C to 2 Rh; C to 1 Rh (×2)", "H*": "H to 2 Rh"}, "along_the_path": {"before": {"eV_against_the_top_on_the_structures_mesh": -0.24, "parting_C5–H7_Å": 1.11, "bonded": "C to 2 Rh; C to 1 Rh"}, "top": {"eV_against_the_top_on_the_structures_mesh": 0.0, "parting_C5–H7_Å": 1.4, "bonded": "C to 1 Rh (×3); H to 1 Rh"}, "after": {"eV_against_the_top_on_the_structures_mesh": -0.49, "parting_C5–H7_Å": 2.44, "bonded": "C to 1 Rh (×3); H to 2 Rh"}}, "at_the_top": {"bonds_to_the_slab_Å": {"C1–Rh(s)": [2.11], "C3–Rh(s)": [2.21], "C5–Rh(s)": [2.24], "H7–Rh(s)": [1.73]}, "own_bonds_Å": {"C1–C3": 1.45, "C3–C5": 1.47, "C5–H7": 1.4, "C5–C8": 1.53, "C1–C11": 1.53, "C8–C11": 1.55}, "bader_charge_e": -0.03, "bader_charges_e": {"C1": -0.1, "C3": -0.1, "C5": -0.08, "C8": 0.04, "C11": 0.03}, "work_function_eV": {"clean": 5.15, "with_it": 4.3}, "d_band_centre_of_the_bonded_atoms_when_clean_eV": -1.59, "largest_move_of_a_slab_atom_Å": 0.11, "wavenumbers_cm-1": "593i 50 63 83 142 198 325 392 538 638 699 719 749 804 877 884 906 939 981 1030 1056 1127 1152 1201 1206 1236 1257 1303 1327 1410 1426 1593 2886 2935 2955 2974 2987 3009 3077", "structure_Å": "C1 0.00 0.00 2.02; H2 -0.95 0.24 2.52; C3 0.45 -1.38 2.05; H4 -0.22 -2.20 2.32; C5 1.90 -1.46 2.25; H6 2.23 -2.24 2.95; H7 2.67 -2.05 1.25; C8 2.42 -0.03 2.50; H9 3.27 0.22 1.85; H10 2.77 0.03 3.54; C11 1.20 0.91 2.27; H12 1.39 1.60 1.43; H13 1.02 1.54 3.16; Rh(s) -0.73 -0.17 0.04; Rh(s) 1.39 -1.84 0.11"}}, "notes": ["No barrier was sought between the gas and its adsorbed state."], "run_times": ["a search for a fragment's poses with the learned potential PET-MAD (85 atoms): 543 s on 16 vCPUs (AMD EPYC).", "a search for a step's saddles with the learned potential PET-MAD (85 atoms): 663 s on 16 vCPUs (Intel Xeon).", "rev-vdW-DF2 search for a saddle and its ends in our DFT code, with the learned potential PET-MAD choosing the steps, 2 runs (85 atoms): 828 to 1,223 s each on 16 vCPUs (AMD EPYC, Intel Xeon).", "rev-vdW-DF2 relaxation of a slab in our DFT code (72 atoms): 34 s on 16 vCPUs (AMD EPYC).", "rev-vdW-DF2 single point on a slab in our DFT code, with a search for lower electronic states, 3 runs (72 to 85 atoms): 25 to 500 s each on 16 vCPUs (AMD EPYC, Intel Xeon).", "r²SCAN+rVV10 single point on a slab in our DFT code, with a search for lower electronic states, 2 runs (72 to 85 atoms): 122 to 168 s each on 16 vCPUs (AMD EPYC).", "optB88-vdW single point on a slab in our DFT code, with a search for lower electronic states, 2 runs (72 to 85 atoms): 38 to 53 s each on 16 vCPUs (AMD EPYC).", "RPBE single point on a slab in our DFT code, with a search for lower electronic states, 2 runs (72 to 85 atoms): 29 to 141 s each on 16 vCPUs (AMD EPYC, Intel Xeon).", "searches for saddles and their ends with a learned potential, and not DFT (85 atoms): 21 s on one shared H100.", "rev-vdW-DF2 force constants of an adsorbate by finite differences in our DFT code, 3 runs (85 atoms): 432 to 711 s each on 16 vCPUs (AMD EPYC, Intel Xeon)."]}